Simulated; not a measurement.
{"formula": "KTlHgSe2", "space_group": "Pccm", "property": "effective masses", "method": {"name": "r²SCAN+rVV10 without spin–orbit coupling or phonons, as the bare bands' conductivity masses, averaged over each edge's carriers at 300 K", "program": "The DFT code and BoltzTraP2 26.3.1", "known_error": "In our tests against HSE06 with spin–orbit coupling, r²SCAN's mean masses were 8% off for the electrons of 12 semiconductors and 13% off for the holes of nine, which were mostly too light."}, "notes": ["A carrier's mass is the harmonic mean over directions.", "The distance to the next band is the least at one k-point, among the states within 0.1 eV of the edge.", "Spin–orbit coupling on its heavy atoms can change the masses markedly.", "Coordinates of k are in the reciprocal axes of the conventional cell.", "The remaining notes are on the crystal's structure and ground state.", "The gap in r²SCAN+rVV10 is typically 20 to 30% too narrow, by our tests.", "With spin–orbit coupling a gap in r²SCAN+rVV10 is usually too narrow, so it needn't be nearer the real one than the gap without."], "values": {"electron_mass_mₑ": 0.78, "electron_masses_by_direction_mₑ": {"along a": 0.55, "along c": 0.57, "along b": 3.8}, "electron_density_of_states_mass_mₑ": 1.4, "effective_density_of_conduction_states_at_300_K_per_cm3": 4.1e+19, "conduction_bottom_at": "near k = (0, 0.19, 0)", "distance_to_the_next_conduction_band_eV": 0.17, "hole_mass_mₑ": 1.1, "hole_masses_by_direction_mₑ": {"along b": 0.7, "along a": 1.1, "along c": 1.9}, "hole_density_of_states_mass_mₑ": 1.1, "effective_density_of_valence_states_at_300_K_per_cm3": 2.9e+19, "valence_top_at": "zone-boundary point k = (0, 0.5, 0)", "distance_to_the_next_valence_band_eV": 0.37}, "structure": {"cell": {"a": 6.747, "b": 7.366, "c": 8.35}, "sites": [["K", "2e", 0, 0, 0.25], ["Tl", "2h", 0.5, 0.5, 0.25], ["Hg", "2c", 0, 0.5, 0], ["Se", "4q", 0.2433, 0.2556, 0]], "relaxed_in": "r²SCAN+rVV10", "starting_structure": "a calculated one from the Alexandria database"}, "ground_state": {"method": "r²SCAN+rVV10", "program": "dft", "energy_above_hull_meV_per_atom": 128, "magnetic_order": "none"}, "run_times": {"this_property": ["r²SCAN+rVV10 single point with band energies, 2 runs (10 atoms, 24 k-points): 6 s (bands at 1 k-point) and 10 s (bands at 30 k-points) on 4 vCPUs (AMD EPYC).", "r²SCAN+rVV10 single point with band energies, 5 runs (10 atoms, 24 k-points): from 5 s (bands at 43 k-points) to 17 s (bands at 320 k-points) on 16 vCPUs (AMD EPYC), summing to 50 s.", "BoltzTraP2, band interpolation and Boltzmann transport (10 atoms, 6 bands, 472 irreducible k-points): 9 s on 4 vCPUs (AMD EPYC).", "Together these used 15 vCPU-minutes."]}}